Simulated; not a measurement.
{"material": "amorphous SiO₂/largely crystalline HfO₂ with an oxide layer of 50% Ca and 50% Sr", "family": "dipole layers between amorphous silica and largely crystalline hafnia", "design": {"dopant": "Sr", "codopant": "Ca", "share": 50}, "added_cations_1e14_per_cm2": {"Ca": 3.63, "Sr": 3.63}, "method": "Learned potentials made this structure. NEP89 quenched the two films, and PET-MAD relaxed them, and then, with every mass set to 25 u, melted the middle of the stack at 5000 K, held it at 3200 K for 4.5 ps, cooled it to 1400 K in 9 ps and then to 100 K, and relaxed it. r²SCAN at 500 eV (PAW, Γ point, dipole correction) then relaxed it for up to 12 steps, towards 0.12 eV/Å. Atoms tagged 0 stayed where the potentials put them, and those tagged 2 moved as one body. The undoped stacks' and crystalline oxides' values were calculated beforehand in the DFT code, with the same PAW files. A threshold shift is the vacuum step of a blank, which is the same stack with a layer of HfO₂, less this stack's.", "check_against_measurements": "This method missed its check: for six elements, differences between mean shifts were 0.32 V off, where 0.25 was allowed and predicting no change gives 0.44. That supports a large change's direction, and not its size. The other quantities are unchecked. No measured shift was compared for Ca. Measured with Sr alone, in other stacks: the most negative of five caps of unknown dose (Kirsch et al., Applied Physics Letters, 2008), whose shifts were 0.25 to 0.6 V in size (Sivasubramani et al., VLSI Symposium 2007).", "limits": "There is no silicon channel, gate metal or fixed charge, and the layer was put at the interface by hand. The potentials have no explicit long-range electrostatics. PET-MAD's energies favour large dipoles more than r²SCAN's do, so it probably exaggerates differences between layers. The slab's free faces can set its gap. The melt's height is fixed by an assumed volume for each oxide, which the added thickness mostly repeats.", "note": "This is one small glass. Its step scatters from glass to glass by 0.6 to 1.2 V, depending on the layer, so only the mean of many is a prediction. A state's shares are as the DFT code divides it among the atoms, and another division would give other shares.", "zero_of_the_shifts": "The blank only adds HfO₂ to HfO₂, which should shift nothing, yet its vacuum step lies 0.26 ± 0.05 V from that of the stack with no layer, for an unknown cause. So the zero of these shifts is unsure by about that much, and those from the blank were mostly more negative than the measured ones.", "threshold_shift_of_all_cells_V": {"mean": -1.178, "standard_error": 0.075, "cells": 127, "mean_from_the_stack_with_no_layer": -0.917}, "r2SCAN": {"vacuum_step_hafnia_less_silica_eV": -0.146, "slab_gap_eV": 4.208, "highest_filled_state_shares": {"Si": 0.0, "O": 0.95, "Hf": 0.05, "Ca": 0.0, "Sr": 0.0}, "lowest_empty_state_shares": {"Si": 0.23, "O": 0.69, "Hf": 0.01, "Ca": 0.02, "Sr": 0.04}, "threshold_shift_V": -0.816, "largest_force_left_eV_per_angstrom": 0.093, "dopants": {"Ca": {"effective_coordination_number": 4.48, "oxygen_bond_angstrom": 2.3, "share_of_its_oxygens_on_Si": 0.59, "share_of_its_oxygens_on_Hf": 0.53}, "Sr": {"effective_coordination_number": 5.22, "oxygen_bond_angstrom": 2.505, "share_of_its_oxygens_on_Si": 0.62, "share_of_its_oxygens_on_Hf": 0.52}}, "Si_O_Si_bridges": 42, "oxygens_on_one_Si": 12, "O_O_bonds": 0}, "structure_from_the_learned_potentials": {"cell_angstrom": [10.5, 10.5, 29.0], "elements": "Si O Si O O Si Si O Si O O O O Si O Si O O O O Si O Si O O Si Si Si O O O O Si O O Si O O O Si O O O Si O Si O O O O O O O Si Si O O O O O O O Si Si Si O Si O O Si O O Hf Hf Hf Hf Hf O O O Hf Hf O Hf Hf O O O O O O Hf O O O O O O Hf Hf O Hf O O O O O O Hf O O O Hf O Hf O Hf Hf O O O O O Hf O Hf O O O O O Hf Hf O Hf Hf O O O O O O O O Ca Ca O O O Ca Sr O O O Sr O Sr O Ca Sr", "tags": "1111001010010000000001011110000101010010101000101011001100011111111100112221222221112211211212121111121211121212221211212212121212211221211121221111111111111111", "positions_angstrom": [[7.506, 4.865, 9.152], [4.093, 10.018, 11.25], [1.454, 2.351, 12.18], [1.426, 5.445, 15.096], [0.617, 8.298, 5.826], [5.634, 7.336, 8.506], [7.77, 3.474, 14.199], [6.863, 6.361, 8.956], [7.012, 2.402, 11.265], [8.092, 10.269, 7.902], [0.619, 5.64, 5.962], [4.878, 8.039, 9.734], [3.835, 1.949, 5.336], [0.667, 4.243, 6.792], [4.625, 6.351, 7.68], [8.202, 0.136, 6.308], [4.425, 3.103, 7.577], [7.179, 9.641, 5.496], [0.771, 4.534, 8.39], [8.822, 2.155, 8.536], [4.677, 1.736, 8.415], [7.023, 3.724, 10.262], [8.435, 2.931, 7.169], [10.152, 8.073, 9.751], [5.447, 10.209, 14.778], [3.695, 5.8, 11.572], [4.125, 1.148, 11.227], [1.352, 7.004, 6.422], [7.817, 1.752, 6.185], [5.42, 7.312, 5.334], [9.778, 3.491, 6.469], [5.556, 1.776, 11.672], [3.579, 0.453, 5.978], [1.197, 3.253, 10.827], [2.006, 3.444, 6.359], [3.638, 8.612, 10.583], [9.753, 10.49, 5.827], [1.272, 7.04, 8.055], [3.277, 7.457, 11.684], [5.799, 8.831, 5.9], [2.264, 8.856, 9.753], [2.869, 7.014, 5.873], [3.628, 4.095, 15.382], [7.788, 0.97, 8.95], [6.238, 1.427, 8.739], [0.658, 9.84, 6.324], [8.967, 5.405, 9.602], [2.009, 0.063, 5.769], [0.624, 5.853, 10.745], [0.725, 9.852, 7.932], [7.847, 1.06, 10.605], [0.279, 1.344, 12.537], [3.978, 0.544, 7.556], [3.627, 3.347, 6.181], [2.459, 4.496, 14.325], [2.941, 1.665, 12.163], [5.976, 8.555, 7.493], [4.214, 4.76, 5.582], [7.401, 4.099, 7.692], [3.045, 5.364, 13.035], [8.894, 7.048, 11.741], [3.836, 1.771, 9.773], [9.71, 6.596, 10.467], [1.381, 4.637, 9.968], [6.537, 9.013, 14.43], [5.246, 5.634, 11.561], [0.972, 8.468, 8.865], [6.534, 4.485, 14.486], [4.566, 9.791, 5.418], [4.319, 6.324, 6.078], [6.778, 8.521, 12.937], [2.939, 5.1, 10.273], [6.837, 4.373, 22.134], [9.425, 2.62, 23.233], [4.174, 9.622, 23.225], [9.713, 9.222, 15.912], [9.427, 9.619, 23.23], [8.278, 0.873, 23.658], [5.428, 6.121, 21.65], [2.707, 6.122, 21.845], [1.591, 4.373, 22.136], [5.504, 5.888, 19.412], [3.094, 7.999, 16.227], [0.04, 2.965, 19.291], [9.424, 6.118, 23.232], [5.468, 4.376, 23.609], [6.627, 6.312, 17.836], [1.67, 2.527, 18.057], [0.218, 7.875, 23.599], [4.754, 4.133, 18.402], [9.451, 1.231, 19.243], [1.591, 7.873, 22.129], [1.017, 9.555, 17.838], [8.277, 4.373, 23.66], [4.21, 1.206, 19.306], [0.218, 4.368, 23.606], [8.937, 7.485, 16.68], [1.371, 0.639, 19.988], [2.3, 7.81, 18.174], [2.519, 0.753, 18.272], [3.654, 9.338, 18.551], [6.84, 7.868, 22.13], [3.572, 0.576, 16.518], [2.704, 2.625, 21.849], [6.66, 0.797, 20.04], [0.138, 8.752, 14.272], [6.132, 9.382, 17.755], [0.18, 2.615, 21.65], [5.747, 2.622, 19.351], [7.958, 6.119, 21.839], [6.369, 7.93, 19.936], [5.425, 2.631, 21.649], [6.841, 0.873, 22.131], [2.704, 9.623, 21.837], [10.28, 9.821, 19.468], [5.467, 0.874, 23.598], [8.543, 1.454, 17.27], [5.348, 9.859, 19.594], [8.278, 7.866, 23.658], [1.382, 4.479, 19.992], [7.953, 2.624, 21.844], [3.028, 7.876, 23.656], [8.746, 9.836, 17.892], [4.175, 2.624, 23.235], [1.364, 7.917, 20.004], [1.588, 0.872, 22.131], [9.676, 3.038, 17.351], [3.027, 0.871, 23.656], [3.741, 6.519, 18.681], [0.176, 9.624, 21.645], [5.468, 7.873, 23.602], [7.716, 8.031, 18.167], [4.563, 9.329, 16.432], [3.027, 4.376, 23.666], [4.176, 6.123, 23.235], [10.495, 6.168, 19.638], [5.427, 9.618, 21.642], [6.639, 2.085, 17.665], [9.38, 4.634, 19.291], [6.64, 4.324, 20.077], [0.183, 6.118, 21.652], [0.998, 6.274, 17.868], [0.218, 0.868, 23.604], [7.95, 9.62, 21.848], [10.315, 2.234, 14.583], [5.387, 5.674, 16.013], [5.833, 7.833, 15.363], [9.183, 4.209, 14.262], [7.801, 2.196, 15.217], [2.64, 4.533, 17.857], [2.086, 7.553, 14.02], [7.667, 2.836, 12.655], [1.652, 3.255, 13.591], [9.984, 0.673, 16.034], [9.772, 5.287, 16.297], [8.001, 9.547, 14.937], [5.238, 2.116, 15.478], [9.246, 7.87, 19.525], [6.978, 6.271, 12.673], [9.097, 9.458, 12.456]]}, "structure_after_r2SCAN": {"cell_angstrom": [10.5, 10.5, 29.0], "elements": "Si O Si O O Si Si O Si O O O O Si O Si O O O O Si O Si O O Si Si Si O O O O Si O O Si O O O Si O O O Si O Si O O O O O O O Si Si O O O O O O O Si Si Si O Si O O Si O O Hf Hf Hf Hf Hf O O O Hf Hf O Hf Hf O O O O O O Hf O O O O O O Hf Hf O Hf O O O O O O Hf O O O Hf O Hf O Hf Hf O O O O O Hf O Hf O O O O O Hf Hf O Hf Hf O O O O O O O O Ca Ca O O O Ca Sr O O O Sr O Sr O Ca Sr", "tags": "1111001010010000000001011110000101010010101000101011001100011111111100112221222221112211211212121111121211121212221211212212121212211221211121221111111111111111", "positions_angstrom": [[7.488, 4.863, 9.148], [4.086, 10.037, 11.202], [1.39, 2.327, 12.105], [1.235, 5.45, 14.926], [0.617, 8.298, 5.826], [5.634, 7.336, 8.506], [7.609, 3.652, 14.005], [6.863, 6.361, 8.956], [6.951, 2.411, 11.199], [8.092, 10.269, 7.902], [0.619, 5.64, 5.962], [4.875, 8.062, 9.71], [3.835, 1.949, 5.336], [0.667, 4.243, 6.792], [4.625, 6.351, 7.68], [8.202, 0.136, 6.308], [4.425, 3.103, 7.577], [7.179, 9.641, 5.496], [0.771, 4.534, 8.39], [8.822, 2.155, 8.536], [4.677, 1.736, 8.415], [6.939, 3.711, 10.187], [8.435, 2.931, 7.169], [10.137, 8.061, 9.717], [5.215, 10.367, 14.423], [3.655, 5.823, 11.485], [4.086, 1.157, 11.213], [1.352, 7.004, 6.422], [7.817, 1.752, 6.185], [5.42, 7.312, 5.334], [9.778, 3.491, 6.469], [5.51, 1.799, 11.661], [3.579, 0.453, 5.978], [1.204, 3.25, 10.76], [2.006, 3.444, 6.359], [3.636, 8.633, 10.556], [9.753, 10.49, 5.827], [1.272, 7.04, 8.055], [3.255, 7.474, 11.633], [5.799, 8.831, 5.9], [2.261, 8.872, 9.728], [2.869, 7.014, 5.873], [3.486, 4.197, 15.223], [7.788, 0.97, 8.95], [6.238, 1.427, 8.739], [0.658, 9.84, 6.324], [8.952, 5.386, 9.6], [2.009, 0.063, 5.769], [0.587, 5.849, 10.758], [0.725, 9.852, 7.932], [7.816, 1.057, 10.592], [0.18, 1.358, 12.418], [3.978, 0.544, 7.556], [3.627, 3.347, 6.181], [2.308, 4.537, 14.176], [2.879, 1.636, 12.137], [5.976, 8.555, 7.493], [4.214, 4.76, 5.582], [7.401, 4.099, 7.692], [2.926, 5.37, 12.891], [8.848, 7.096, 11.7], [3.819, 1.788, 9.757], [9.677, 6.598, 10.458], [1.36, 4.653, 9.95], [6.328, 9.19, 14.095], [5.201, 5.65, 11.464], [0.966, 8.467, 8.859], [6.367, 4.665, 14.219], [4.566, 9.791, 5.418], [4.319, 6.324, 6.078], [6.61, 8.713, 12.598], [2.907, 5.154, 10.174], [6.505, 4.578, 21.779], [9.093, 2.824, 22.877], [3.842, 9.827, 22.87], [9.5, 9.374, 15.699], [9.095, 9.824, 22.875], [7.946, 1.078, 23.303], [5.096, 6.325, 21.294], [2.375, 6.326, 21.49], [1.259, 4.577, 21.781], [5.181, 6.079, 19.09], [2.828, 8.13, 15.873], [-0.237, 3.141, 18.941], [9.092, 6.323, 22.877], [5.136, 4.58, 23.254], [6.319, 6.49, 17.518], [1.393, 2.712, 17.696], [-0.114, 8.079, 23.243], [4.409, 4.337, 18.128], [9.156, 1.416, 18.944], [1.259, 8.078, 21.774], [0.667, 9.701, 17.448], [7.945, 4.577, 23.305], [3.891, 1.398, 18.93], [-0.114, 4.573, 23.251], [8.626, 7.653, 16.389], [1.075, 0.813, 19.61], [2.002, 7.995, 17.819], [2.221, 0.932, 17.897], [3.338, 9.532, 18.177], [6.508, 8.072, 21.775], [3.278, 0.722, 16.135], [2.372, 2.829, 21.493], [6.329, 0.99, 19.687], [-0.078, 8.842, 14.084], [5.815, 9.572, 17.396], [-0.152, 2.819, 21.295], [5.419, 2.829, 19.025], [7.626, 6.323, 21.483], [6.047, 8.132, 19.592], [5.093, 2.835, 21.294], [6.509, 1.077, 21.775], [2.372, 9.828, 21.482], [9.976, 9.986, 19.143], [5.135, 1.079, 23.242], [8.239, 1.612, 16.993], [5.023, 10.063, 19.236], [7.946, 8.07, 23.303], [1.071, 4.677, 19.637], [7.621, 2.829, 21.489], [2.696, 8.081, 23.3], [8.422, 10.015, 17.609], [3.843, 2.829, 22.88], [1.048, 8.136, 19.643], [1.256, 1.077, 21.776], [9.41, 3.182, 17.027], [2.695, 1.076, 23.301], [3.433, 6.724, 18.345], [-0.156, 9.828, 21.29], [5.136, 8.078, 23.246], [7.392, 8.218, 17.854], [4.279, 9.483, 16.053], [2.695, 4.58, 23.31], [3.844, 6.328, 22.879], [10.191, 6.364, 19.289], [5.095, 9.823, 21.287], [6.329, 2.291, 17.352], [9.097, 4.832, 18.893], [6.341, 4.524, 19.726], [-0.149, 6.322, 21.296], [0.694, 6.488, 17.516], [-0.114, 1.072, 23.249], [7.618, 9.824, 21.493], [10.114, 2.423, 14.421], [5.147, 5.846, 15.712], [5.607, 7.982, 14.982], [9.009, 4.41, 14.042], [7.581, 2.392, 15.026], [2.335, 4.736, 17.482], [1.763, 7.547, 13.754], [7.649, 2.89, 12.531], [1.553, 3.256, 13.484], [9.684, 0.829, 15.76], [9.457, 5.449, 16.101], [7.782, 9.699, 14.646], [5.026, 2.244, 15.177], [8.926, 8.044, 19.208], [6.871, 6.464, 12.581], [8.97, 9.608, 12.284]]}, "run_times": ["melt and quench of 2 cells with the learned potential PET-MAD, 64 runs (160 atoms): 1,929 to 5,325 s each on 4 vCPUs (AMD EPYC, Intel Xeon).", "r²SCAN relaxation, 127 runs (160 atoms): 106 to 887 s each on 16 vCPUs (AMD EPYC, Intel Xeon).", "HSE06 single point, 4 runs (160 atoms): 398 to 723 s each on 16 vCPUs (AMD EPYC, Intel Xeon)."]}